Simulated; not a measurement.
{"material": "amorphous SiO₂/largely crystalline HfO₂ with an oxide layer of 75% Mo and 25% Ba", "family": "dipole layers between amorphous silica and largely crystalline hafnia", "design": {"dopant": "Mo", "codopant": "Ba", "share": 25}, "added_cations_1e14_per_cm2": {"Ba": 1.81, "Mo": 5.44}, "method": "Learned potentials made this structure. NEP89 quenched the two films, and PET-MAD relaxed them, and then, with every mass set to 25 u, melted the middle of the stack at 5000 K, held it at 3200 K for 4.5 ps, cooled it to 1400 K in 9 ps and then to 100 K, and relaxed it. r²SCAN at 500 eV (PAW, Γ point, dipole correction) then relaxed it for up to 12 steps, towards 0.12 eV/Å. Atoms tagged 0 stayed where the potentials put them, and those tagged 2 moved as one body. The undoped stacks' and crystalline oxides' values were calculated beforehand in the DFT code, with the same PAW files. A threshold shift is the vacuum step of a blank, which is the same stack with a layer of HfO₂, less this stack's.", "check_against_measurements": "This method missed its check: for six elements, differences between mean shifts were 0.32 V off, where 0.25 was allowed and predicting no change gives 0.44. That supports a large change's direction, and not its size. The other quantities are unchecked. No measured shift was compared for Ba. No measured shift was compared for Mo.", "limits": "There is no silicon channel, gate metal or fixed charge, and the layer was put at the interface by hand. The potentials have no explicit long-range electrostatics. PET-MAD's energies favour large dipoles more than r²SCAN's do, so it probably exaggerates differences between layers. The slab's free faces can set its gap. The melt's height is fixed by an assumed volume for each oxide, which the added thickness mostly repeats.", "note": "This is one small glass. Its step scatters from glass to glass by 0.6 to 1.2 V, depending on the layer, so only the mean of many is a prediction. A state's shares are as the DFT code divides it among the atoms, and another division would give other shares.", "zero_of_the_shifts": "The blank only adds HfO₂ to HfO₂, which should shift nothing, yet its vacuum step lies 0.26 ± 0.05 V from that of the stack with no layer, for an unknown cause. So the zero of these shifts is unsure by about that much, and those from the blank were mostly more negative than the measured ones.", "threshold_shift_of_all_cells_V": {"mean": -0.727, "standard_error": 0.089, "cells": 125, "mean_from_the_stack_with_no_layer": -0.458}, "r2SCAN": {"vacuum_step_hafnia_less_silica_eV": -1.681, "slab_gap_eV": 1.73, "highest_filled_state_shares": {"Si": 0.04, "O": 0.94, "Hf": 0.0, "Ba": 0.01, "Mo": 0.0}, "lowest_empty_state_shares": {"Si": 0.01, "O": 0.37, "Hf": 0.02, "Ba": 0.0, "Mo": 0.6}, "threshold_shift_V": 1.06, "largest_force_left_eV_per_angstrom": 0.092, "dopants": {"Ba": {"effective_coordination_number": 5.87, "oxygen_bond_angstrom": 2.719, "share_of_its_oxygens_on_Si": 0.13, "share_of_its_oxygens_on_Hf": 0.47}, "Mo": {"effective_coordination_number": 4.19, "oxygen_bond_angstrom": 1.81, "share_of_its_oxygens_on_Si": 0.19, "share_of_its_oxygens_on_Hf": 0.42}}, "Si_O_Si_bridges": 45, "oxygens_on_one_Si": 6, "O_O_bonds": 0}, "structure_from_the_learned_potentials": {"cell_angstrom": [10.5, 10.5, 31.0], "elements": "Si O O Si Si O O O O Si O O O Si O Si O Si O O O O Si O Si Si Si Si O O Si O O O Si Si Si Si O O O O Si O O O Si O O O O O O O O Si O O O O O O O O O Si O Si O Si O Si O O O Hf O O Hf O Hf Hf Hf O O Hf Hf O Hf O O O Hf O Hf O O O O O Hf Hf O O Hf O Hf O O O O O O Hf Hf O O Hf O O O O O Hf O Hf O O O Hf O Hf O O O Hf Hf O O Hf O O O O Ba O O O O O Mo Mo Ba O Mo O O O O O Mo O O Mo O O Mo O O O O O", "tags": "0111101011101010110111000111001100110100100001010011111111011110001000012122112121212112222112111121222122111121111221221211222222122112121121211111111111111111111111111111", "positions_angstrom": [[6.169, 8.598, 8.697], [0.091, 0.884, 12.501], [9.497, 3.114, 9.932], [9.207, 0.338, 11.806], [7.578, 6.293, 11.983], [3.147, 6.063, 6.938], [1.609, 9.288, 11.891], [7.966, 6.501, 6.194], [5.39, 8.173, 10.065], [6.803, 0.134, 13.114], [8.012, 8.098, 15.851], [3.481, 0.656, 8.357], [3.465, 1.971, 16.738], [1.668, 5.991, 7.628], [6.349, 9.373, 12.219], [1.436, 3.488, 6.328], [2.536, 10.375, 13.754], [1.611, 0.342, 12.423], [7.749, 8.847, 8.888], [0.75, 5.378, 14.001], [4.967, 1.294, 10.378], [2.211, 7.623, 14.039], [9.06, 3.06, 6.674], [9.16, 4.525, 7.319], [2.323, 1.757, 8.545], [9.512, 4.25, 11.084], [3.39, 3.667, 13.417], [0.849, 6.758, 10.386], [2.502, 4.258, 5.315], [5.231, 5.897, 5.538], [8.862, 7.865, 9.605], [8.019, 4.8, 11.546], [0.892, 1.212, 9.067], [1.892, 6.64, 9.107], [5.439, 8.14, 11.683], [0.407, 3.754, 13.831], [6.396, 6.218, 6.681], [2.655, 8.842, 13.081], [6.425, 4.864, 7.619], [9.197, 1.808, 7.708], [8.372, 6.802, 13.338], [5.918, 7.503, 7.537], [6.14, 3.351, 7.042], [2.119, 2.193, 6.993], [5.834, 2.175, 8.111], [2.974, 2.847, 9.579], [3.899, 4.96, 5.965], [4.033, 8.396, 12.398], [10.445, 3.09, 5.734], [4.702, 3.563, 6.293], [4.212, 0.344, 21.116], [2.537, 1.237, 11.489], [10.368, 5.47, 10.479], [1.718, 6.611, 11.745], [6.011, 6.681, 12.187], [3.69, 2.181, 10.897], [4.09, 3.269, 11.999], [9.245, 0.552, 10.191], [7.493, 2.953, 6.159], [3.296, 5.281, 13.448], [8.0, 7.269, 10.801], [10.386, 8.092, 10.186], [1.898, 3.058, 13.584], [9.209, 6.753, 8.525], [0.376, 6.528, 6.707], [5.028, 0.92, 8.776], [9.007, 9.326, 12.398], [9.854, 1.72, 9.19], [5.696, 10.062, 8.276], [9.309, 6.097, 7.077], [1.32, 4.409, 7.688], [1.958, 6.197, 13.309], [7.388, 10.176, 23.867], [7.48, 8.713, 19.878], [2.134, 2.44, 25.632], [5.639, 3.812, 24.157], [4.184, 8.49, 19.729], [5.505, 3.546, 22.073], [3.89, 6.395, 25.26], [2.237, 8.502, 21.718], [2.138, 3.81, 24.159], [7.504, 2.397, 21.353], [9.138, 9.062, 24.16], [5.49, 2.367, 20.076], [5.641, 5.25, 25.683], [5.814, 0.447, 19.671], [0.224, 7.797, 21.431], [7.387, 7.65, 23.676], [0.39, 6.397, 25.26], [0.385, 7.649, 23.675], [9.138, 7.692, 25.633], [5.617, 8.649, 22.111], [2.525, 10.058, 20.165], [5.64, 0.0, 25.683], [5.36, 4.572, 20.236], [6.011, 6.304, 21.108], [9.089, 8.997, 21.992], [9.115, 9.65, 18.148], [2.135, 7.69, 25.635], [0.283, 9.386, 20.057], [2.137, 9.061, 24.161], [7.39, 6.397, 25.259], [3.883, 7.649, 23.676], [6.184, 9.859, 17.879], [0.388, 1.148, 25.258], [0.388, 10.175, 23.869], [0.473, 2.614, 21.524], [3.667, 5.704, 20.496], [2.212, 3.57, 22.098], [3.181, 3.04, 19.563], [0.384, 2.398, 23.673], [8.115, 6.272, 18.48], [10.093, 3.104, 14.989], [9.288, 5.061, 20.243], [7.344, 7.696, 21.615], [9.138, 10.5, 25.683], [3.882, 2.398, 23.674], [7.483, 8.252, 17.808], [0.39, 4.926, 23.87], [2.139, 10.499, 25.684], [9.004, 6.484, 21.636], [5.636, 2.442, 25.629], [9.155, 3.758, 22.01], [4.134, 7.416, 21.429], [2.141, 5.249, 25.685], [3.889, 1.148, 25.258], [9.135, 2.442, 25.629], [3.888, 4.925, 23.87], [5.636, 7.691, 25.631], [9.138, 3.812, 24.157], [3.486, 7.953, 16.594], [7.389, 1.148, 25.256], [3.888, 10.174, 23.87], [9.391, 1.341, 21.362], [0.172, 3.713, 19.912], [5.638, 9.062, 24.159], [3.742, 2.235, 21.561], [7.384, 2.401, 23.673], [1.882, 1.136, 21.315], [8.818, 10.306, 20.232], [9.139, 5.25, 25.683], [1.327, 0.949, 18.715], [7.389, 4.927, 23.867], [1.429, 3.524, 17.448], [2.207, 5.95, 18.196], [10.281, 8.582, 14.568], [7.636, 10.106, 14.431], [0.671, 10.173, 16.434], [6.935, 5.448, 15.909], [0.171, 7.556, 17.184], [4.803, 1.364, 15.389], [4.346, 8.928, 17.7], [8.959, 1.439, 16.271], [0.389, 6.48, 19.999], [7.131, 4.954, 17.508], [4.451, 10.227, 16.056], [7.846, 1.107, 12.329], [4.297, 3.032, 14.596], [7.442, 4.154, 20.127], [2.156, 8.84, 18.473], [2.39, 2.274, 18.124], [5.448, 4.651, 18.205], [10.185, 3.633, 12.381], [8.682, 8.456, 14.147], [6.95, 0.437, 21.38], [5.486, 0.878, 13.696], [0.44, 9.142, 17.774], [3.889, 0.193, 18.629], [8.159, 3.584, 17.492], [5.609, 7.51, 17.79], [6.198, 1.806, 16.226], [7.752, 1.23, 19.258]]}, "structure_after_r2SCAN": {"cell_angstrom": [10.5, 10.5, 31.0], "elements": "Si O O Si Si O O O O Si O O O Si O Si O Si O O O O Si O Si Si Si Si O O Si O O O Si Si Si Si O O O O Si O O O Si O O O O O O O O Si O O O O O O O O O Si O Si O Si O Si O O O Hf O O Hf O Hf Hf Hf O O Hf Hf O Hf O O O Hf O Hf O O O O O Hf Hf O O Hf O Hf O O O O O O Hf Hf O O Hf O O O O O Hf O Hf O O O Hf O Hf O O O Hf Hf O O Hf O O O O Ba O O O O O Mo Mo Ba O Mo O O O O O Mo O O Mo O O Mo O O O O O", "tags": "0111101011101010110111000111001100110100100001010011111111011110001000012122112121212112222112111121222122111121111221221211222222122112121121211111111111111111111111111111", "positions_angstrom": [[6.169, 8.598, 8.697], [0.16, 0.908, 12.479], [9.519, 3.116, 9.946], [9.274, 0.361, 11.796], [7.663, 6.322, 12.028], [3.147, 6.063, 6.938], [1.714, 9.334, 11.844], [7.966, 6.501, 6.194], [5.43, 8.169, 10.084], [6.9, 0.15, 13.108], [8.226, 8.26, 15.897], [3.481, 0.656, 8.357], [3.62, 2.142, 16.611], [1.668, 5.991, 7.628], [6.466, 9.379, 12.217], [1.436, 3.488, 6.328], [2.592, 10.418, 13.738], [1.682, 0.375, 12.403], [7.749, 8.847, 8.888], [0.837, 5.434, 13.944], [4.979, 1.31, 10.37], [2.301, 7.675, 14.018], [9.06, 3.06, 6.674], [9.16, 4.525, 7.319], [2.323, 1.757, 8.545], [9.576, 4.258, 11.1], [3.513, 3.755, 13.363], [0.866, 6.789, 10.381], [2.502, 4.258, 5.315], [5.231, 5.897, 5.538], [8.877, 7.878, 9.596], [8.106, 4.818, 11.621], [0.892, 1.212, 9.067], [1.892, 6.64, 9.107], [5.528, 8.158, 11.702], [0.535, 3.805, 13.806], [6.396, 6.218, 6.681], [2.736, 8.896, 13.061], [6.425, 4.864, 7.619], [9.197, 1.808, 7.708], [8.464, 6.862, 13.369], [5.918, 7.503, 7.537], [6.14, 3.351, 7.042], [2.119, 2.193, 6.993], [5.834, 2.175, 8.111], [2.988, 2.87, 9.544], [3.899, 4.96, 5.965], [4.132, 8.458, 12.413], [10.445, 3.09, 5.734], [4.702, 3.563, 6.293], [4.469, 0.634, 21.112], [2.579, 1.319, 11.498], [10.402, 5.494, 10.491], [1.773, 6.674, 11.718], [6.091, 6.704, 12.226], [3.724, 2.236, 10.864], [4.147, 3.359, 11.918], [9.267, 0.541, 10.181], [7.493, 2.953, 6.159], [3.396, 5.366, 13.41], [8.058, 7.282, 10.822], [10.407, 8.121, 10.159], [2.039, 3.131, 13.602], [9.209, 6.753, 8.525], [0.376, 6.528, 6.707], [5.028, 0.92, 8.776], [9.096, 9.352, 12.39], [9.854, 1.72, 9.19], [5.696, 10.062, 8.276], [9.309, 6.097, 7.077], [1.32, 4.409, 7.688], [2.043, 6.26, 13.27], [7.676, 10.476, 23.846], [7.747, 9.023, 19.877], [2.422, 2.741, 25.612], [5.926, 4.112, 24.137], [4.464, 8.796, 19.75], [5.804, 3.84, 22.052], [4.178, 6.696, 25.24], [2.52, 8.787, 21.72], [2.425, 4.111, 24.139], [7.768, 2.684, 21.362], [9.425, 9.362, 24.139], [5.71, 2.66, 20.055], [5.928, 5.55, 25.663], [6.056, 0.731, 19.641], [0.499, 8.089, 21.43], [7.674, 7.95, 23.655], [0.678, 6.697, 25.24], [0.673, 7.949, 23.655], [9.425, 7.992, 25.613], [5.898, 8.954, 22.093], [2.783, 10.321, 20.149], [5.927, 0.301, 25.662], [5.674, 4.878, 20.227], [6.304, 6.607, 21.102], [9.362, 9.311, 21.978], [9.399, 9.885, 18.13], [2.422, 7.991, 25.615], [0.558, 9.629, 20.049], [2.425, 9.361, 24.141], [7.677, 6.697, 25.239], [4.17, 7.949, 23.656], [6.415, 10.096, 17.856], [0.676, 1.448, 25.237], [0.675, 10.475, 23.849], [0.754, 2.92, 21.489], [3.968, 5.984, 20.482], [2.491, 3.867, 22.066], [3.362, 3.235, 19.455], [0.672, 2.699, 23.653], [8.391, 6.528, 18.487], [10.236, 3.168, 14.978], [9.56, 5.36, 20.243], [7.622, 8.009, 21.606], [9.425, 10.8, 25.663], [4.169, 2.699, 23.654], [7.734, 8.508, 17.832], [0.677, 5.226, 23.85], [2.426, 10.8, 25.663], [9.272, 6.791, 21.626], [5.923, 2.742, 25.608], [9.451, 4.072, 21.994], [4.424, 7.704, 21.426], [2.428, 5.549, 25.664], [4.176, 1.448, 25.238], [9.423, 2.742, 25.609], [4.176, 5.225, 23.849], [5.923, 7.992, 25.611], [9.426, 4.113, 24.137], [3.777, 8.073, 16.636], [7.676, 1.448, 25.236], [4.175, 10.475, 23.849], [9.658, 1.661, 21.3], [0.451, 4.022, 19.877], [5.925, 9.363, 24.138], [4.011, 2.519, 21.52], [7.671, 2.701, 23.652], [2.137, 1.433, 21.259], [9.101, 10.6, 20.196], [9.427, 5.551, 25.663], [1.513, 1.12, 18.661], [7.676, 5.228, 23.847], [1.59, 3.66, 17.39], [2.43, 6.061, 18.274], [10.435, 8.645, 14.53], [7.752, 10.165, 14.42], [0.93, 10.314, 16.359], [7.166, 5.691, 15.915], [0.452, 7.745, 17.209], [4.974, 1.502, 15.345], [4.592, 9.128, 17.7], [9.088, 1.569, 16.307], [0.688, 6.746, 20.039], [7.416, 5.197, 17.502], [4.629, 10.372, 16.077], [7.921, 1.138, 12.315], [4.504, 3.138, 14.482], [7.731, 4.414, 20.106], [2.446, 9.073, 18.459], [2.583, 2.429, 18.044], [5.736, 4.894, 18.204], [10.321, 3.633, 12.356], [8.824, 8.52, 14.15], [7.221, 0.754, 21.356], [5.57, 0.891, 13.668], [0.722, 9.349, 17.743], [4.124, 0.476, 18.617], [8.437, 3.824, 17.443], [5.871, 7.744, 17.881], [6.387, 1.968, 16.133], [7.984, 1.466, 19.191]]}, "run_times": ["melt and quench of 2 cells with the learned potential PET-MAD, 64 runs (172 atoms): 2,215 to 5,011 s each on 4 vCPUs (AMD EPYC, Intel Xeon).", "r²SCAN relaxation, 128 runs (172 atoms): 112 to 2,247 s each on 16 vCPUs (AMD EPYC, Intel Xeon).", "HSE06 single point, 4 runs (172 atoms): 556 to 752 s each on 16 vCPUs (AMD EPYC, Intel Xeon)."]}